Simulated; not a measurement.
{"formula": "CsZnH3", "space_group": "P2_1/c", "property": "Bader charges", "method": {"name": "r²SCAN, with Bader's analysis of the density", "program": "our DFT code", "known_error": "In our tests on over 100 crystals, our DFT code's and VASP's mean charges of an element differed by 0.01 e in the median, and by about 0.3 e at most, in perchlorates, where our DFT code's match a calculation with all the electrons."}, "notes": ["A Bader charge is not an oxidation state: in a salt it's usually smaller, and in an alloy it also counts how the atoms share the space.", "Our own script averages the atoms' charges, and gives any maximum of the density on a bond between two like atoms of a non-metal or metalloid to those atoms.", "The remaining notes are on the crystal's structure and ground state.", "The gap in r²SCAN is typically 20 to 30% too narrow, by our tests."], "values": {"mean_charges_e": {"Cs": 0.83, "Zn": 0.66, "H": -0.5}, "mean_basin_volumes_Å3": {"Cs": 40.4, "Zn": 17.3, "H": 13.4}}, "structure": {"cell": {"a": 6.742, "b": 5.517, "c": 12.015, "beta": 116.36}, "sites": [["Cs", "4e", 0.2255, 0.2459, 0.181], ["Zn", "4e", 0.3703, 0.6774, 0.968], ["H", "4e", 0.2746, 0.7348, 0.5614], ["H", "4e", 0.2759, 0.7302, 0.3277], ["H", "4e", 0.346, 0.1456, 0.461]], "relaxed_in": "r²SCAN", "starting_structure": "a calculated one from the Alexandria database"}, "ground_state": {"method": "r²SCAN", "program": "our DFT code", "energy_above_hull_meV_per_atom": 0, "magnetic_order": "none"}, "notes_on_the_results": {"notes": ["The basins leave out 2% of the cell, where the density is under 0.001 electrons per bohr³."]}, "run_times": {"this_property": ["Our DFT code, r²SCAN single point with Bader charges (20 atoms, 108 k-points): 10 s on 16 vCPUs (AMD EPYC)."]}}